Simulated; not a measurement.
{"formula": "Ba2NdCu2NbO8", "space_group": "P4/mmm", "property": "shifts of the vibrations at Γ with pressure", "method": {"name": "harmonic modes at Γ, from force constants by displacements in r²SCAN, in cells with 2% less and more volume, with the shape and atoms relaxed, in the same magnetic order", "program": "Our DFT code, with our own scripts for the modes and their slopes", "known_error": "We haven't tested a magnet's slopes against measurement, but in 14 insulators without moments, half of 62 measured slopes, all under 10 cm⁻¹ per GPa, were met within 0.4."}, "notes": ["A Grüneisen parameter is −d ln ν/d ln V, and a slope is that times the frequency over the bulk modulus, both at zero pressure and 0 K.", "A line whose frequency is imaginary or zero is given no shift.", "In our tests, two codes' Grüneisen parameters differed by up to 0.15 for lines above 170 cm⁻¹, and mostly by up to 0.4 for those from 90 to 150, and none under 90 was compared. For a line near 90 cm⁻¹ that pressure softens fast, they were −5.9 and −4.4.", "Polar modes are taken at their transverse frequencies.", "A negative frequency is an imaginary one.", "Our tests of these vibrations against measurement had no crystal with a partly filled 4f shell in the core.", "The remaining notes are on the crystal's structure and ground state.", "Nd is calculated as trivalent, with its 4f electrons held in the core, so their moment and levels are left out. Its PAW file is pslibrary's, regenerated with an added f projector that was set by agreement with VASP.", "r²SCAN can choose the wrong magnetic order, or give one to a crystal that really has none."], "caution": "Some of these results are doubtful; see the notes after them.", "structure": {"cell": {"a": 3.962, "c": 11.982}, "sites": [["Ba", "2g", 0, 0, 0.3049], ["Nd", "1a", 0, 0, 0], ["Cu", "2h", 0.5, 0.5, 0.1406], ["Nb", "1d", 0.5, 0.5, 0.5], ["O", "2e", 0, 0.5, 0.5], ["O", "2h", 0.5, 0.5, 0.3363], ["O", "4i", 0, 0.5, 0.1268]], "relaxed_in": "r²SCAN", "starting_structure": "a calculated one from the Materials Project"}, "values": {"highest_mode_slope_cm-1_per_GPa": 5.3, "highest_mode_gruneisen_parameter": 1.03, "least_gruneisen_parameter_of_modes_from_50_cm-1": 0.34, "modes": [{"frequency_cm-1": -28, "symmetry": "Eu", "allowed_in": "infrared", "gruneisen_parameter": null, "slope_cm-1_per_GPa": null, "kinetic_energy_and_motion": "Nb 45%, O 44%"}, {"frequency_cm-1": 74, "symmetry": "Eu", "allowed_in": "infrared", "gruneisen_parameter": 3.8, "slope_cm-1_per_GPa": 2.1, "kinetic_energy_and_motion": "Nd 38%, O 38%"}, {"frequency_cm-1": 76, "symmetry": "Eg", "allowed_in": "Raman", "gruneisen_parameter": 2.6, "slope_cm-1_per_GPa": 1.5, "kinetic_energy_and_motion": "Ba 90%"}, {"frequency_cm-1": 106, "symmetry": "Eu", "allowed_in": "infrared", "gruneisen_parameter": 2.7, "slope_cm-1_per_GPa": 2.2, "kinetic_energy_and_motion": "Ba 39%, Nb 38%, O 20%"}, {"frequency_cm-1": 107, "symmetry": "A2u", "allowed_in": "infrared", "gruneisen_parameter": 5.6, "slope_cm-1_per_GPa": 4.6, "kinetic_energy_and_motion": "Nb 28%, Cu 27%, O 25%"}, {"frequency_cm-1": 124, "symmetry": "A2u", "allowed_in": "infrared", "gruneisen_parameter": 3.8, "slope_cm-1_per_GPa": 3.6, "kinetic_energy_and_motion": "Ba 53%, O 21%, Cu 16%"}, {"frequency_cm-1": 132, "symmetry": "A1g", "allowed_in": "Raman", "gruneisen_parameter": 1.6, "slope_cm-1_per_GPa": 1.6, "kinetic_energy_and_motion": "Ba 76%, Cu 21%"}, {"frequency_cm-1": 137, "symmetry": "A1g", "allowed_in": "Raman", "gruneisen_parameter": 2.2, "slope_cm-1_per_GPa": 2.3, "kinetic_energy_and_motion": "Cu 76%, Ba 23%"}, {"frequency_cm-1": 140, "symmetry": "Eg", "allowed_in": "Raman", "gruneisen_parameter": 1.5, "slope_cm-1_per_GPa": 1.6, "kinetic_energy_and_motion": "Cu 71%, O 20%"}, {"frequency_cm-1": 156, "symmetry": "Eu", "allowed_in": "infrared", "gruneisen_parameter": 1.5, "slope_cm-1_per_GPa": 1.8, "kinetic_energy_and_motion": "Cu 46%, Nd 35%"}, {"frequency_cm-1": 186, "symmetry": "A2u", "allowed_in": "infrared", "gruneisen_parameter": 0.86, "slope_cm-1_per_GPa": 1.2, "kinetic_energy_and_motion": "Nd 48%, Cu 38%"}, {"frequency_cm-1": 203, "symmetry": "Eu", "allowed_in": "infrared", "gruneisen_parameter": 1.09, "slope_cm-1_per_GPa": 1.7, "kinetic_energy_and_motion": "O 95%"}, {"frequency_cm-1": 211, "symmetry": "B2u", "allowed_in": "neither Raman nor infrared", "gruneisen_parameter": 2.45, "slope_cm-1_per_GPa": 4.0, "kinetic_energy_and_motion": "O 100%"}, {"frequency_cm-1": 263, "symmetry": "B2u", "allowed_in": "neither Raman nor infrared", "gruneisen_parameter": 0.59, "slope_cm-1_per_GPa": 1.2, "kinetic_energy_and_motion": "O 100%"}, {"frequency_cm-1": 285, "symmetry": "A2u", "allowed_in": "infrared", "gruneisen_parameter": 1.08, "slope_cm-1_per_GPa": 2.4, "kinetic_energy_and_motion": "O 65%, Nb 17%"}, {"frequency_cm-1": 295, "symmetry": "Eg", "allowed_in": "Raman", "gruneisen_parameter": 0.89, "slope_cm-1_per_GPa": 2.0, "kinetic_energy_and_motion": "O 99%"}, {"frequency_cm-1": 324, "symmetry": "Eu", "allowed_in": "infrared", "gruneisen_parameter": 1.46, "slope_cm-1_per_GPa": 3.6, "kinetic_energy_and_motion": "O 82%, Cu 17%"}, {"frequency_cm-1": 325, "symmetry": "B1g", "allowed_in": "Raman", "gruneisen_parameter": 1.52, "slope_cm-1_per_GPa": 3.8, "kinetic_energy_and_motion": "O 100%"}, {"frequency_cm-1": 361, "symmetry": "Eg", "allowed_in": "Raman", "gruneisen_parameter": 1.51, "slope_cm-1_per_GPa": 4.2, "kinetic_energy_and_motion": "O 87%"}, {"frequency_cm-1": 418, "symmetry": "A2u", "allowed_in": "infrared", "gruneisen_parameter": 0.34, "slope_cm-1_per_GPa": 1.1, "kinetic_energy_and_motion": "O 87%"}, {"frequency_cm-1": 427, "symmetry": "A1g", "allowed_in": "Raman", "gruneisen_parameter": 0.93, "slope_cm-1_per_GPa": 3.0, "kinetic_energy_and_motion": "O 97%"}, {"frequency_cm-1": 487, "symmetry": "Eg", "allowed_in": "Raman", "gruneisen_parameter": 1.61, "slope_cm-1_per_GPa": 6.0, "kinetic_energy_and_motion": "O 92%; stretches Cu–O"}, {"frequency_cm-1": 489, "symmetry": "Eu", "allowed_in": "infrared", "gruneisen_parameter": 1.61, "slope_cm-1_per_GPa": 6.1, "kinetic_energy_and_motion": "O 91%; stretches Cu–O"}, {"frequency_cm-1": 568, "symmetry": "Eu", "allowed_in": "infrared", "gruneisen_parameter": 1.58, "slope_cm-1_per_GPa": 6.9, "kinetic_energy_and_motion": "O 100%; stretches Nb–O"}, {"frequency_cm-1": 589, "symmetry": "A2u", "allowed_in": "infrared", "gruneisen_parameter": 0.95, "slope_cm-1_per_GPa": 4.3, "kinetic_energy_and_motion": "O 77%, Nb 21%; stretches Nb–O"}, {"frequency_cm-1": 665, "symmetry": "A1g", "allowed_in": "Raman", "gruneisen_parameter": 1.03, "slope_cm-1_per_GPa": 5.3, "kinetic_energy_and_motion": "O 99%; stretches Nb–O and Cu–O"}], "bulk_modulus_GPa": 130, "percent_change_of_axes_for_1_percent_of_volume": {"a": 0.2, "c": 0.61}}, "ground_state": {"method": "r²SCAN", "program": "our DFT code", "energy_above_hull_meV_per_atom": 0, "magnetic_order_without_4f_moments": "antiferromagnetic"}, "notes_on_the_results": {"notes": ["The lowest frequency is too near zero to tell whether the crystal would distort, since for such a vibration a real one under 57 cm⁻¹ can't be told from an imaginary one.", "Its harmonic spectrum, by frozen waves, has a mode of 116i cm⁻¹ at A, so the crystal may distort at 0 K, and all of this is for the undistorted structure.", "The remaining notes are on the crystal's structure and ground state.", "Without a U, the gap in r²SCAN of a compound with moments on an open d shell can be several times too narrow."]}, "run_times": {"this_property": ["Our DFT code, r²SCAN relaxation in a fixed cell, 5 runs (28 atoms, 100 k-points, spin-polarised): from 24 s (1 step) to 63 s (5 steps) on 16 vCPUs (AMD EPYC), summing to 3.8 min.", "Our DFT code, r²SCAN finite-difference Γ-point phonons with their ground state, 4 runs (28 atoms, spin-polarised): from 30 min (64 k-points) to 96 min (294 k-points) on 16 vCPUs (Intel Xeon), summing to 4.5 h.", "Together these used 73 vCPU-hours."]}}